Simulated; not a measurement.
{"formula": "Sn5AsTe4", "space_group": "I4/mmm", "property": "plasma frequency and Fermi velocity", "method": {"name": "r²SCAN+rVV10", "program": "The DFT code and BoltzTraP2 26.3.1", "known_error": "In our tests on 28 metals, its plasma frequencies missed the measured ones by 13% in the median and were mostly too high, most of all in the magnets Fe and FeSn, at 1.7 and 2.6 times the measured."}, "notes": ["BoltzTraP2 interpolated the bands from 198 irreducible k-points. The sums over the Fermi surface are at 300 K, without spin–orbit coupling. The plasma frequency is Drude's, unscreened. All electrons are taken to have one mean free path λ, which isn't calculated. Correlations that make electrons heavier are left out."], "structure": {"cell": {"a": 4.38, "c": 31.204}, "sites": [["Sn", "2a", 0, 0, 0], ["Sn", "4e", 0, 0, 0.2017], ["Sn", "4e", 0, 0, 0.4098], ["As", "2b", 0, 0, 0.5], ["Te", "4e", 0, 0, 0.1], ["Te", "4e", 0, 0, 0.3015]], "relaxed_in": "r²SCAN+rVV10", "starting_structure": "a calculated one from the Alexandria database"}, "values": {"plasma_frequency_eV": 3.31, "rms_fermi_velocity_1e5_m_per_s": 5.99, "resistivity_times_mean_free_path_1e-16_ohm_m2": 28.1, "lowest_plasma_frequency_eV": 2.56, "highest_plasma_frequency_eV": 3.63, "resistivity_times_mean_free_path_along_best_axis_1e-16_ohm_m2": 23.8, "resistivity_times_mean_free_path_along_worst_axis_1e-16_ohm_m2": 44.2}, "ground_state": {"method": "r²SCAN+rVV10", "program": "dft", "energy_above_hull_meV_per_atom": 45, "magnetic_order": "none"}, "notes_on_the_results": {"notes": ["The plasma frequency is 3.63 eV in the ab plane and 2.56 along c, with a root mean square of 3.31. On their own k-mesh, these sums have 0.35 states per eV and atom at the Fermi level.", "The resistivity times λ is 23.8 × 10⁻¹⁶ Ω m² in the ab plane and 44.2 along c, with a harmonic mean of 28.1."]}, "run_times": {"this_property": ["r²SCAN+rVV10 single point with band energies, 5 runs (10 atoms, 243 k-points): from 8 s (bands at 35 k-points) to 22 s (bands at 320 k-points) on 16 vCPUs (AMD EPYC), summing to 76 s.", "BoltzTraP2, band interpolation and Boltzmann transport, 3 runs (10 atoms, 5 bands): from 7 s (198 irreducible k-points) to 9 s (72 irreducible k-points) on 4 vCPUs (Intel Xeon), summing to 24 s.", "Together these used 22 vCPU-minutes."]}}